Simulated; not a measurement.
{"material": "Ba₀.₅Pb₀.₅TiO₃/BaSnO₃ on PrScO₃(001)", "family": "junctions of perovskite oxides", "design": {"substrate": "PrScO3", "face": "001", "first": "Ba0.5Pb0.5TiO3", "second": "BaSnO3"}, "junction": "Ba₀.₅Pb₀.₅TiO₃/BaSnO₃ on PrScO₃(001)", "structure": "perovskite", "substrate": "PrScO₃", "face": "(001)", "method": {"program": "dft", "version": "0.2.0 for most permittivities and relaxations of superlattices", "settings": "PAW at 520 eV. Each layer is relaxed in r²SCAN as a strained bulk crystal. Its band edges are those of a dielectric-dependent hybrid, which is PBE0 with its share of exact exchange set once to the inverse of the layer's electronic permittivity in r²SCAN. r²SCAN adds the shifts from a finer k-mesh and from spin–orbit coupling. The potentials at the atoms of an r²SCAN superlattice line up the two layers, whose middles are held while the interfaces relax, and the barriers are the mean of its two interfaces'."}, "check_against_measurements": {"summary": "The barrier for holes was compared with five measured junctions (Schafranek et al., 2011; Treske et al., 2015; Baniecki et al., 2017; Kim et al., 2019; Hoffmann et al., 2026), which are too few for a verdict. Two of the five are photoemission values that their authors think 0.3 and 0.4 eV too small, and two more junctions were left out since laboratories disagree. Its mean error was 0.58 eV in a value, more than the measured values' mean size of 0.34 eV, and 0.43 eV in a change between two junctions, which beats predicting no change (0.73 eV) only through one of the five. Two barriers calculated as 1.1 eV were measured as 0.16 and 0.30 eV, and one calculated as −0.54 eV as 0.15 eV. HSE06, which hadn't been chosen beforehand, did better on the same five, with 0.37 eV in a value and 0.16 eV in a change. The barrier for electrons did worse than predicting no change, with a mean error of 1.2 eV on six junctions, whose values were derived from valence offsets and gaps, or from tunnelling fits that their authors call underestimates (Kim et al., 2017 and 2019; Cho et al., 2021). Alloys and the gaps are unchecked.", "properties": {"barrier for holes": {"bar": "missed, with too few cases, an error in a change of 0.43 eV, against a bar of 0.35 and 0.73 for predicting no change, and an error in a value of 0.58 eV, against a bar of 0.17", "least_change_taken_as_resolved": "0.75 eV"}}, "failed": {"barrier for electrons": "an error in a change of 0.83 eV, against a bar of 0.13 and 0.27 for predicting no change"}}, "warnings": "An alloy is one small ordered cell, the interfaces are undoped, and the atoms don't vibrate. Whether a layer could be grown, or would relax its strain, separate or take another structure, is untested. Each bulk layer keeps a centre of inversion, so a ferroelectric is calculated unpolarised. The superlattice's free planes can polarise. In five junctions with a titanate, barring their moves in the plane changed the r²SCAN line-up by up to 0.05 eV. Relaxed in the DFT code's r²SCAN, eleven alloys' lattice constants lay from 0.1% below to 0.8% above the interpolated ones, so an alloy's strains can be out by that much. Two B cations in equal amounts are in rock-salt order, whose gap may be far from a random alloy's. The layers share an AO plane at one interface and a BO₂ plane at the other, and the barriers are the mean of the two. Those planes leave no charge even where the cations' valences differ, so any electron gas is left out.", "definitions": "The barrier for electrons is the second layer's conduction edge less the first's, and that for holes is the first's valence edge less the second's. Of the four methods, the last is the result, and the only one that the check against measurements speaks of. The substrate only sets the lattice in the plane. Strain is positive under tension, against a lattice that in an alloy is interpolated linearly between calculated ones.", "barriers_from_the_first_layer_into_the_second_eV": {"r²SCAN": {"electrons": -0.403, "holes": 0.507}, "HSE06": {"electrons": -0.664, "holes": 0.908}, "dielectric-dependent hybrid": {"electrons": -0.405, "holes": 1.293}, "that hybrid with spin–orbit coupling": {"electrons": -0.381, "holes": 1.304}}, "calculated_alignment": "staggered (type II)", "layers": [{"material": "Ba₀.₅Pb₀.₅TiO₃", "is_an_ordered_model_of_an_alloy": true, "strains_along_the_cell_vectors_in_the_plane_percent": [1.82, 1.82], "principal_strains_in_the_plane_percent": [1.82, 1.82], "strain_along_the_growth_percent": -1.29, "mean_bonds_A": {"Ti–O": 1.998}, "mean_B_O_B_angles_degrees": {"in the plane": 179.3, "across the plane": 180.0}, "electronic_permittivity_r2scan": 6.77, "share_of_exact_exchange": 0.148, "orbitals_of_the_edges_r2scan": {"valence": {"O 2p": 0.761, "Pb 6s": 0.238}, "conduction": {"Ti 3d": 0.998}}, "gap_eV": {"r²SCAN": 1.907, "HSE06": 2.728, "dielectric-dependent hybrid": 2.66, "that hybrid with spin–orbit coupling": 2.631}, "structure_before_relaxing_A": {"symbols": ["O", "O", "O", "O", "O", "O", "O", "O", "O", "O", "O", "O", "Ti", "Ti", "Ti", "Ti", "Ba", "Pb", "Ba", "Pb"], "cell": [[5.708, 0.0, 0.0], [0.0, 5.708, 0.0], [0.0, 0.0, 7.843681]], "positions": [[1.2843, 1.5697, -0.196069], [4.1383, 1.2843, 0.196069], [1.5697, 4.4237, -0.196069], [4.4237, 4.1383, 0.196069], [0.285433, 0.0, 1.96092], [2.568567, 2.854, 1.96092], [1.2843, 1.5697, 4.11791], [4.1383, 1.2843, 3.725771], [1.5697, 4.4237, 4.11791], [4.4237, 4.1383, 3.725771], [-0.285433, 0.0, 5.88276], [3.139433, 2.854, 5.88276], [0.0, 0.0, 0.0], [2.854, 2.854, 0.0], [0.0, 0.0, 3.92184], [2.854, 2.854, 3.92184], [2.854, 0.0, 1.96092], [0.0, 2.854, 1.96092], [2.854, 0.0, 5.88276], [0.0, 2.854, 5.88276]]}, "structure_after_relaxing_A": {"symbols": ["O", "O", "O", "O", "O", "O", "O", "O", "O", "O", "O", "O", "Ti", "Ti", "Ti", "Ti", "Ba", "Pb", "Ba", "Pb"], "cell": [[5.708, 0.0, 0.0], [0.0, 5.708, 0.0], [0.0, 0.0, 7.826361]], "positions": [[1.418217, 1.435785, 7.826126], [4.289786, 1.435784, 0.000359], [1.418214, 4.272216, 7.826001], [4.289783, 4.272215, 0.000235], [0.00034, -0.000134, 1.95659], [2.853634, 2.854079, 1.95659], [1.418217, 1.435785, 3.913415], [4.289786, 1.435784, 3.912821], [1.418214, 4.272216, 3.91354], [4.289783, 4.272215, 3.912946], [5.70766, 0.000134, 5.86977], [2.854366, 2.853921, 5.86977], [-0.0, 0.0, 0.0], [2.854, 2.854, 0.0], [-0.0, 0.0, 3.91318], [2.854, 2.854, 3.91318], [2.853932, 1.8e-05, 1.95659], [-0.000236, 2.854073, 1.95659], [2.854068, -1.8e-05, 5.86977], [0.000236, 2.853927, 5.86977]]}}, {"material": "BaSnO₃", "is_an_ordered_model_of_an_alloy": false, "strains_along_the_cell_vectors_in_the_plane_percent": [-2.29, -2.29], "principal_strains_in_the_plane_percent": [-2.29, -2.29], "strain_along_the_growth_percent": 1.67, "mean_bonds_A": {"Sn–O": 2.047}, "mean_B_O_B_angles_degrees": {"in the plane": 173.9, "across the plane": 180.0}, "electronic_permittivity_r2scan": 4.26, "share_of_exact_exchange": 0.235, "orbitals_of_the_edges_r2scan": {"valence": {"O 2p": 0.998}, "conduction": {"O 2s": 0.263, "O 2p": 0.033, "Sn 5s": 0.652, "Ba 5s": 0.007, "Ba 6s": 0.044}}, "gap_eV": {"r²SCAN": 2.011, "HSE06": 2.972, "dielectric-dependent hybrid": 3.548, "that hybrid with spin–orbit coupling": 3.555}, "structure_before_relaxing_A": {"symbols": ["O", "O", "O", "O", "O", "O", "O", "O", "O", "O", "O", "O", "Sn", "Sn", "Sn", "Sn", "Ba", "Ba", "Ba", "Ba"], "cell": [[5.708, 0.0, 0.0], [0.0, 5.708, 0.0], [0.0, 0.0, 8.377834]], "positions": [[1.2843, 1.5697, -0.209442], [4.1383, 1.2843, 0.209442], [1.5697, 4.4237, -0.209442], [4.4237, 4.1383, 0.209442], [0.285406, 0.0, 2.094458], [2.568594, 2.854, 2.094458], [1.5697, 1.2843, 4.398359], [4.4237, 1.5697, 3.979475], [1.2843, 4.1383, 4.398359], [4.1383, 4.4237, 3.979475], [-0.285406, 0.0, 6.283375], [3.139406, 2.854, 6.283375], [0.0, 0.0, 0.0], [2.854, 2.854, 0.0], [0.0, 0.0, 4.188917], [2.854, 2.854, 4.188917], [2.854, 0.0, 2.094458], [0.0, 2.854, 2.094458], [2.854, 0.0, 6.283375], [0.0, 2.854, 6.283375]]}, "structure_after_relaxing_A": {"symbols": ["O", "O", "O", "O", "O", "O", "O", "O", "O", "O", "O", "O", "Sn", "Sn", "Sn", "Sn", "Ba", "Ba", "Ba", "Ba"], "cell": [[5.708, 0.0, 0.0], [0.0, 5.708, 0.0], [0.0, -0.000466, 8.400093]], "positions": [[1.350607, 1.502958, 8.399229], [4.204607, 1.350576, 0.000864], [1.503393, 4.356958, 8.399229], [4.357393, 4.204576, 0.000864], [0.000849, -0.000116, 2.100023], [2.853151, 2.853884, 2.100023], [1.503393, 1.350343, 4.20091], [4.357393, 1.503191, 4.199183], [1.350607, 4.204343, 4.20091], [4.204607, 4.357191, 4.199183], [5.707151, -0.000349, 6.30007], [2.854849, 2.853651, 6.30007], [-0.0, 0.0, -0.0], [2.854, 2.854, -0.0], [-0.0, -0.000233, 4.200047], [2.854, 2.853767, 4.200047], [2.854062, -0.000116, 2.100023], [-6.2e-05, 2.853884, 2.100023], [2.853938, -0.000349, 6.30007], [6.2e-05, 2.853651, 6.30007]]}}], "superlattice": {"thicknesses_A": {"Ba₀.₅Pb₀.₅TiO₃": 21.5, "BaSnO₃": 27.3}, "atoms_held": [1, 3, 6, 8, 11, 14, 17, 20, 23, 26, 29, 31, 34, 36, 39, 42, 45, 48, 51, 53, 56, 59, 63, 66, 70, 73, 76, 79, 82, 85, 89, 92, 95, 98, 102, 105, 108, 111, 115, 118], "structure_before_relaxing_A": {"symbols": ["O", "O", "O", "O", "O", "O", "O", "O", "O", "O", "O", "O", "O", "O", "O", "O", "O", "O", "O", "O", "O", "O", "O", "O", "O", "O", "O", "O", "O", "O", "O", "O", "O", "Ti", "Ti", "Ti", "Ti", "Ti", "Ti", "Ti", "Ti", "Ti", "Ti", "Ti", "Ba", "Ba", "Ba", "Pb", "Pb", "Pb", "Ba", "Ba", "Pb", "Pb", "Pb", "O", "O", "O", "O", "O", "O", "O", "O", "O", "O", "O", "O", "O", "O", "O", "O", "O", "O", "O", "O", "O", "O", "O", "O", "O", "O", "O", "O", "O", "O", "O", "O", "O", "O", "O", "O", "O", "O", "O", "Sn", "Sn", "Sn", "Sn", "Sn", "Sn", "Sn", "Sn", "Sn", "Sn", "Sn", "Sn", "Sn", "Ba", "Ba", "Ba", "Ba", "Ba", "Ba", "Ba", "Ba", "Ba", "Ba", "Ba", "Ba", "Ba"], "cell": [[5.708, 0.0, 0.0], [0.0, 5.708, 0.0], [0.0, -0.001514, 48.822795]], "positions": [[1.418217, 1.43427, 48.82256], [1.418217, 1.435785, 7.826126], [1.418217, 1.435785, 15.652487], [4.289786, 1.435784, 7.82672], [4.289786, 1.435784, 15.653081], [1.418214, 4.270701, 48.822435], [1.418214, 4.272216, 7.826001], [1.418214, 4.272216, 15.652362], [4.289783, 4.272215, 7.826596], [4.289783, 4.272215, 15.652957], [0.00034, 5.707866, 1.95659], [0.00034, -0.000134, 9.782951], [0.00034, -0.000134, 17.609312], [2.853634, 2.854079, 1.95659], [2.853634, 2.854079, 9.782951], [2.853634, 2.854079, 17.609312], [1.418217, 1.435785, 3.913415], [1.418217, 1.435785, 11.739776], [1.418217, 1.435785, 19.566137], [4.289786, 1.435784, 3.912821], [4.289786, 1.435784, 11.739182], [4.289786, 1.435784, 19.565543], [1.418214, 4.272216, 3.91354], [1.418214, 4.272216, 11.739901], [1.418214, 4.272216, 19.566262], [4.289783, 4.272215, 3.912946], [4.289783, 4.272215, 11.739307], [4.289783, 4.272215, 19.565668], [5.70766, 0.000134, 5.86977], [5.70766, 0.000134, 13.696131], [2.854366, 2.853921, 5.86977], [2.854366, 2.853921, 13.696131], [2.854366, 2.853921, 21.522492], [0.0, 0.0, 0.0], [0.0, 0.0, 7.826361], [0.0, 0.0, 15.652722], [2.854, 2.854, 7.826361], [2.854, 2.854, 15.652722], [0.0, 0.0, 3.91318], [0.0, 0.0, 11.739541], [0.0, 0.0, 19.565902], [2.854, 2.854, 3.91318], [2.854, 2.854, 11.739541], [2.854, 2.854, 19.565902], [2.853932, 1.8e-05, 1.95659], [2.853932, 1.8e-05, 9.782951], [2.853932, 1.8e-05, 17.609312], [5.707764, 2.854073, 1.95659], [5.707764, 2.854073, 9.782951], [5.707764, 2.854073, 17.609312], [2.854068, -1.8e-05, 5.86977], [2.854068, -1.8e-05, 13.696131], [0.000236, 2.853927, 5.86977], [0.000236, 2.853927, 13.696131], [0.000236, 2.853927, 21.522492], [1.350607, 1.503307, 23.621652], [1.350607, 1.502841, 32.021745], [1.350607, 1.502375, 40.421838], [4.204607, 1.350459, 23.62338], [4.204607, 1.349993, 32.023473], [4.204607, 1.349527, 40.423566], [4.204607, 1.350576, 0.000864], [1.503393, 4.357307, 23.621652], [1.503393, 4.356841, 32.021745], [1.503393, 4.356375, 40.421838], [4.357393, 4.204459, 23.62338], [4.357393, 4.203993, 32.023473], [4.357393, 4.203527, 40.423566], [4.357393, 4.204576, 0.000864], [0.000849, -0.000233, 25.722539], [0.000849, -0.000699, 34.122632], [0.000849, -0.001165, 42.522725], [2.853151, 2.853767, 25.722539], [2.853151, 2.853301, 34.122632], [2.853151, 2.852835, 42.522725], [1.503393, 1.350226, 27.823426], [1.503393, 1.34976, 36.223519], [1.503393, 1.349294, 44.623612], [4.357393, 1.503074, 27.821699], [4.357393, 1.502608, 36.221792], [4.357393, 1.502142, 44.621885], [1.350607, 4.204226, 27.823426], [1.350607, 4.20376, 36.223519], [1.350607, 4.203294, 44.623612], [4.204607, 4.357074, 27.821699], [4.204607, 4.356608, 36.221792], [4.204607, 4.356142, 44.621885], [5.707151, 0.0, 21.522493], [5.707151, -0.000466, 29.922586], [5.707151, -0.000932, 38.322679], [5.707151, -0.001398, 46.722772], [2.854849, 2.853534, 29.922586], [2.854849, 2.853068, 38.322679], [2.854849, 2.852602, 46.722772], [0.0, -0.000117, 23.622516], [0.0, -0.000583, 32.022609], [0.0, -0.001049, 40.422702], [2.854, 2.853883, 23.622516], [2.854, 2.853417, 32.022609], [2.854, 2.852951, 40.422702], [2.854, 2.854, -0.0], [0.0, -0.00035, 27.822563], [0.0, -0.000816, 36.222656], [0.0, -0.001282, 44.622749], [2.854, 2.85365, 27.822563], [2.854, 2.853184, 36.222656], [2.854, 2.852718, 44.622749], [2.854062, -0.000233, 25.722539], [2.854062, -0.000699, 34.122632], [2.854062, -0.001165, 42.522725], [5.707938, 2.853767, 25.722539], [5.707938, 2.853301, 34.122632], [5.707938, 2.852835, 42.522725], [2.853938, 0.0, 21.522493], [2.853938, -0.000466, 29.922586], [2.853938, -0.000932, 38.322679], [2.853938, -0.001398, 46.722772], [6.2e-05, 2.853534, 29.922586], [6.2e-05, 2.853068, 38.322679], [6.2e-05, 2.852602, 46.722772]]}, "structure_after_relaxing_A": {"symbols": ["O", "O", "O", "O", "O", "O", "O", "O", "O", "O", "O", "O", "O", "O", "O", "O", "O", "O", "O", "O", "O", "O", "O", "O", "O", "O", "O", "O", "O", "O", "O", "O", "O", "Ti", "Ti", "Ti", "Ti", "Ti", "Ti", "Ti", "Ti", "Ti", "Ti", "Ti", "Ba", "Ba", "Ba", "Pb", "Pb", "Pb", "Ba", "Ba", "Pb", "Pb", "Pb", "O", "O", "O", "O", "O", "O", "O", "O", "O", "O", "O", "O", "O", "O", "O", "O", "O", "O", "O", "O", "O", "O", "O", "O", "O", "O", "O", "O", "O", "O", "O", "O", "O", "O", "O", "O", "O", "O", "O", "Sn", "Sn", "Sn", "Sn", "Sn", "Sn", "Sn", "Sn", "Sn", "Sn", "Sn", "Sn", "Sn", "Ba", "Ba", "Ba", "Ba", "Ba", "Ba", "Ba", "Ba", "Ba", "Ba", "Ba", "Ba", "Ba"], "cell": [[5.708, 0.0, 0.0], [0.0, 5.708, 0.0], [0.0, -0.001514, 48.822795]], "positions": [[1.396853, 1.358976, 48.721052], [1.418217, 1.435785, 7.826126], [1.343583, 1.422642, 15.672111], [4.289786, 1.435784, 7.82672], [4.215101, 1.457898, 15.650839], [1.386854, 4.291746, 48.75486], [1.418214, 4.272216, 7.826001], [1.359362, 4.30932, 15.66039], [4.289783, 4.272215, 7.826596], [4.227679, 4.268517, 15.652517], [0.000149, 5.602171, 1.946127], [0.00034, -0.000134, 9.782951], [-0.036473, 0.041596, 17.622844], [2.858182, 2.819689, 1.974495], [2.853634, 2.854079, 9.782951], [2.730062, 2.859418, 17.627398], [1.413511, 1.368725, 3.920726], [1.418217, 1.435785, 11.739776], [1.32262, 1.443242, 19.574184], [4.296057, 1.366604, 3.920027], [4.289786, 1.435784, 11.739182], [4.204391, 1.460682, 19.589564], [1.443745, 4.198998, 3.902428], [1.418214, 4.272216, 11.739901], [1.359451, 4.323215, 19.580735], [4.26945, 4.197231, 3.900405], [4.289783, 4.272215, 11.739307], [4.225165, 4.289063, 19.59824], [5.707292, -0.106724, 5.867665], [5.70766, 0.000134, 13.696131], [2.857375, 2.852797, 5.878761], [2.854366, 2.853921, 13.696131], [2.715163, 2.847101, 21.531005], [-0.000344, 0.045448, -0.108815], [0.0, 0.0, 7.826361], [0.115279, -0.030556, 15.67049], [2.854, 2.854, 7.826361], [3.024629, 2.851109, 15.651898], [-0.000914, 0.202749, 3.891848], [0.0, 0.0, 11.739541], [0.102305, -0.061398, 19.589069], [2.851006, 2.966076, 3.913294], [2.854, 2.854, 11.739541], [3.046511, 2.851076, 19.589492], [2.852954, 0.038937, 1.925748], [2.853932, 1.8e-05, 9.782951], [2.915085, -0.005667, 17.624386], [5.700688, 3.161215, 1.993322], [5.707764, 2.854073, 9.782951], [5.990798, 2.736736, 17.610987], [2.853446, 0.041284, 5.876106], [2.854068, -1.8e-05, 13.696131], [-0.004418, 3.054432, 5.901666], [0.000236, 2.853927, 13.696131], [0.23768, 2.69449, 21.484643], [1.300923, 1.552971, 23.586062], [1.350607, 1.502841, 32.021745], [1.355192, 1.495781, 40.420047], [4.15604, 1.304337, 23.667703], [4.204607, 1.349993, 32.023473], [4.208831, 1.352265, 40.421472], [4.304623, 1.354648, -0.104758], [1.540556, 4.394213, 23.655225], [1.503393, 4.356841, 32.021745], [1.498679, 4.349465, 40.420516], [4.371692, 4.188048, 23.630833], [4.357393, 4.203993, 32.023473], [4.352335, 4.205991, 40.422314], [4.32608, 4.287856, -0.064714], [0.011768, 0.004612, 25.729873], [0.000849, -0.000699, 34.122632], [0.000249, -0.004145, 42.516805], [2.842826, 2.844667, 25.731781], [2.853151, 2.853301, 34.122632], [2.852451, 2.84829, 42.514018], [1.510432, 1.342384, 27.837746], [1.503393, 1.34976, 36.223519], [1.466077, 1.378449, 44.615973], [4.364518, 1.508548, 27.828187], [4.357393, 1.502608, 36.221792], [4.320124, 1.458202, 44.615114], [1.344093, 4.196218, 27.832318], [1.350607, 4.20376, 36.223519], [1.386295, 4.235726, 44.614673], [4.198777, 4.362131, 27.821662], [4.204607, 4.356608, 36.221792], [4.24191, 4.314026, 44.612459], [5.702042, 0.087381, 21.538528], [5.705219, -0.002775, 29.92615], [5.707151, -0.000932, 38.322679], [5.706448, -0.015896, 46.737126], [2.857305, 2.854669, 29.926313], [2.854849, 2.853068, 38.322679], [2.853876, 2.84564, 46.688407], [-0.002253, -0.011082, 23.632123], [0.0, -0.000583, 32.022609], [-0.000207, -0.003033, 40.420204], [2.869444, 2.855807, 23.636555], [2.854, 2.853417, 32.022609], [2.853781, 2.850764, 40.416682], [2.853182, 2.850212, -0.069139], [0.001273, -0.000884, 27.827977], [0.0, -0.000816, 36.222656], [-0.000776, -0.005544, 44.616459], [2.85369, 2.851947, 27.828809], [2.854, 2.853184, 36.222656], [2.853172, 2.84617, 44.601839], [2.856827, -0.003307, 25.744892], [2.854062, -0.000699, 34.122632], [2.853721, -0.005571, 42.517775], [5.70842, 2.854337, 25.716337], [5.707938, 2.853301, 34.122632], [5.707355, 2.849097, 42.519987], [2.895396, -0.018368, 21.581055], [2.85433, -0.001405, 29.926636], [2.853938, -0.000932, 38.322679], [2.852617, -0.013846, 46.701751], [0.000437, 2.85287, 29.924166], [6.2e-05, 2.853068, 38.322679], [-0.001603, 2.861946, 46.725979]]}}, "run_times": ["r²SCAN relaxation of a strained layer in the DFT code, 4 runs (20 atoms): 22 to 35 s each on 16 vCPUs (AMD EPYC).", "r²SCAN bands and permittivity of a strained layer in the DFT code, 2 runs (20 atoms): 66 to 72 s each on 16 vCPUs (AMD EPYC).", "r²SCAN, HSE06, dielectric-dependent hybrid and spin–orbit levels of a strained layer in the DFT code, 2 runs (20 atoms): 154 to 294 s each on 16 vCPUs (AMD EPYC, Intel Xeon).", "r²SCAN relaxation of the superlattice (120 atoms): 284 s on 16 vCPUs (AMD EPYC)."]}